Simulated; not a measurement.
{"formula": "Ti5Si2Sb2", "space_group": "Cmce", "property": "orbital make-up of the electronic states", "method": {"name": "r²SCAN, with Löwdin's projections of the states", "program": "our DFT code", "known_error": "In our tests on 61 crystals, our DFT code and VASP agreed within 0.05 eV on a centre and 1 point on a share nine times in ten, but another choice of orbitals often changes a share by 10 to 60% of itself, and typically moves a centre by 0.1 eV, or by 0.3 for an early metal's d and 0.7 for a metal's p."}, "notes": ["Our DFT code projects the states on free atoms' orbitals, made orthogonal by Löwdin's method, and our own script averages over energy, so counts and shares are approximate.", "A shell's centre is the mean energy of the middle 80% of its filled states, over all its element's atoms, and its marks are the means around their 10% and 90% points. Its count includes its share of the bonds, so a formally empty shell has one too.", "Energies are from the Fermi level, and states are counted down to −17 eV. A shell may have gaps between its marks, so its centre is a mean and needn't be a level. Weight in a distant band can pull a mark far out, and the centre too.", "Densities of states are of both spins, and are converged to about 5%, except beside narrow peaks and in dips. Those at the Fermi level are averaged over about 0.1 eV, so beside a steep edge they take in its tail.", "The rest of the states lies in shells that aren't named, such as most elements' outer s, or in no orbital, as between the atoms. Most metals' empty p shells aren't projected on, so their neighbours' counts and shares take in part of that weight.", "These states are calculated without spin–orbit coupling, which would split Sb 5p."], "structure": {"cell": {"a": 13.452, "b": 6.873, "c": 6.807}, "sites": [["Ti", "4a", 0, 0, 0], ["Ti", "16g", 0.1209, 0.1641, 0.3315], ["Si", "8f", 0, 0.1272, 0.6258], ["Sb", "8d", 0.209, 0, 0]], "relaxed_in": "r²SCAN", "starting_structure": "a calculated one from the Alexandria database"}, "values": {"filled_shells": {"Ti 3d": {"electrons_per_atom": 3.0, "centre_eV": -1.81, "lower_mark_eV": -5.1, "upper_mark_eV": -0.3}, "Si 3p": {"electrons_per_atom": 3.1, "centre_eV": -3.44, "lower_mark_eV": -6.4, "upper_mark_eV": -1.9}, "Sb 5s": {"electrons_per_atom": 1.6, "centre_eV": -10.14, "lower_mark_eV": -11.3, "upper_mark_eV": -7.2}, "Sb 5p": {"electrons_per_atom": 3.7, "centre_eV": -3.48, "lower_mark_eV": -5.5, "upper_mark_eV": -1.6}}, "states_at_the_fermi_level_per_eV_per_atom": 0.63, "mean_states_per_eV_per_atom_in_ranges_from_the_fermi_level": {"−1.5 to 0 eV": 0.65, "−0.3 to 0 eV": 0.59, "0 to 0.3 eV": 0.66, "0 to 1.5 eV": 0.87}, "shares_at_the_fermi_level_percent": {"Ti 3d": 86, "Sb 5p": 4, "Si 3p": 3, "the rest": 7}, "states_at_the_fermi_level_per_eV_per_atom_of_its_element": {"Ti 3d": 0.98, "Si 3p": 0.082, "Sb 5s": 0.01, "Sb 5p": 0.1}}, "ground_state": {"method": "r²SCAN", "program": "our DFT code", "energy_above_hull_meV_per_atom": 0, "magnetic_order": "none"}, "notes_on_the_results": {"notes": ["Within 1.5 eV of the Fermi level the density of states, per eV and atom and averaged over about 0.1 eV, is highest (1.25) at +1.20 eV. Within 1.5 eV of the Fermi level it is lowest (0.35) at −1.05 eV."]}, "run_times": {"this_property": ["Our DFT code, r²SCAN single point with density of states (18 atoms, 180 k-points, 1,210-point k-mesh for the density of states): 47 s on 16 vCPUs (AMD EPYC)."]}}